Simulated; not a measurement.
{"material": "P3₁12 V₆C₅(0001) on P6₃/mmc WB₂(0001)", "family": "joints between two conductors", "design": {"substrate": "WB2", "film": "V6C5", "fit": 1}, "method": "One abrupt interface between two stoichiometric slabs in vacuum, at 0 K, with the film strained to the substrate. Indices are on the axes of each space group's standard setting. Each crystal was relaxed beforehand in r²SCAN+rVV10 in VASP. The learned potential PET-MAD ranked its faces and endings, and with D3 chose the arrangement, and but for magnetic metals and some other magnets set the film's thinning and inner displacements and each slab's far face, which DFT holds as they are. r²SCAN+rVV10 in our DFT code (PAW, 480 eV, dipole correction) relaxed up to 6 Å on each side of the interface, and the same atoms of each slab alone, for up to three pairs of endings. The values are those of the pair with the highest work of separation less the cost of its two cuts, which is the potential's less what the bare slabs gain in DFT.", "check_against_measurements": {"summary": "The works were compared with published values for 30 pairs. The 6 pairs of solid elements, whose values rest on estimated surface energies, were 0.27 J/m² off (root mean square), but the 24 of a metal on a carbide, nitride or boride, mostly measured as liquid drops and then raised by 28% (the median by which the solid metals' calculated surface energies exceed their liquids' measured surface tensions), were 1.3 J/m² too high on average, and their differences hardly beat predicting none (1.15 against 1.26 J/m²). The work functions of 41 faces, nearly all of elements, were 0.31 eV off, and 0.11 eV too low on average. Works between other compounds, and the distance, are unchecked. About a fifth of the library was added after this comparison: most of its magnets, ordered alloys and semimetals, every crystal of over 24 atoms, and those with Pr, Nd or a noble gas.", "properties": {"work of separation": {"bar": "missed, with an error in a change of 1.18 J/m², against a bar of 0.45 and 1.44 for predicting no change", "least_change_taken_as_resolved": "1.45 J/m²"}, "contact potential": {"bar": "missed, with an error in a change of 0.41 eV, against a bar of 0.30 and 0.82 for predicting no change", "least_change_taken_as_resolved": "0.45 eV"}}}, "warnings": ["Only those faces of V₆C₅ that have small cells were tried, so it may have one of lower energy.", "Nothing tests how far the two crystals would react in time, or whether this interface could be grown. Other faces, endings or oxygen contents can give very different values."], "substrate": {"formula": "WB2", "space_group": "P6_3/mmc", "lattice_lengths_A": [3.006, 3.006, 13.93], "face": "(0001)", "cells_in_the_ending": 1, "outer_planes_before_relaxing": "W, B at 1.6 Å, B at 2.2 Å", "on_the_relaxed_bare_face": "each element's outermost atom lies at a depth of 0.0 Å for W and 1.5 Å for B", "bare_work_function_eV": 4.9}, "film": {"formula": "V6C5", "space_group": "P3_112", "lattice_lengths_A": [5.075, 5.075, 14.283], "face": "(0001)", "cells_in_the_ending": 1, "outer_planes_before_relaxing": "C, V₃ at 1.2 Å, C₃ at 2.4 Å (the cut goes through a plane of C₂, and leaves it partly filled, with C)", "on_the_relaxed_bare_face": "each element's outermost atom lies at a depth of 0.0 Å for C and 1.0 Å for V", "note": "The lattice lengths are the unstrained crystal's, and the bare levels the strained film's.", "bare_work_function_eV": 5.41}, "fit": "1 cell of V₆C₅(0001) on 3 of WB₂(0001), with [11-20] along [1-100], in 23.5 Å² and 69 atoms; the film is strained by +2.6% and +2.6% in the plane and −1.5% along its normal", "values": {"work_of_separation_J_per_m2": 6.81, "shortest_distance_across_A": 2.1, "contact_potential_eV": 0.51}, "standard_errors": {}, "definitions": {"work_of_separation_J_per_m2": "The energy to part the interface into two relaxed slabs, with the film still strained.", "shortest_distance_across_A": "The shortest distance between an atom of the substrate and one of the film.", "contact_potential_eV": "The film's work function less the substrate's, on the bare faces that join."}, "search": ["the learned potential PET-MAD, with D3's dispersion, relaxed 32 placings of 2 pairs of endings, and has a work of separation of 7.41 J/m² for this one", "WB₂ ends, before relaxing and in one cell of its face, in W, B at 1.6 Å, B at 2.2 Å", "V₆C₅ ends, before relaxing and in one cell of its face, in C, V₃ at 1.2 Å, C₃ at 2.4 Å (the cut goes through a plane of C₂, and leaves it partly filled, with C)", "V₆C₅ is chiral, and the search may have laid it in either hand"], "other_endings": [], "bonding": "shortest distance across 2.10 Å (C–W, the film's atom first); contacts within 1.17 times their covalent radii and 0.7 Å of both atoms' shortest: C–W 12.8 per nm² at 2.10–2.11 Å", "structure": {"cell_A": [[0.0, 5.206, 0.0], [-4.509, -2.603, 0.0], [0.0, 0.0, 40.96]], "symbols": "B B W B B W B B W B B W B B W B B W B B W B B W B B W B B W B B W B B W C V V V C C C V V V C C V V V C C C V V V C C V V V C C C V V V C", "substrate_atoms": 36, "positions_from_the_learned_potential_A": [[-3.0, -0.0, 6.83], [-3.0, 1.73, 6.81], [-1.5, 0.87, 8.39], [-3.01, 1.73, 9.98], [-1.5, 0.86, 10.63], [-3.01, 1.74, 12.19], [-3.01, 0.0, 13.78], [-1.5, 0.87, 13.78], [-3.01, 1.73, 15.37], [-1.5, 0.87, 16.94], [-3.01, 1.72, 17.58], [-1.49, 0.88, 19.16], [-4.51, 2.6, 6.83], [-4.51, -0.87, 6.81], [-3.0, 3.47, 8.39], [-4.51, -0.87, 9.98], [-3.01, 3.47, 10.63], [-4.51, -0.87, 12.19], [0.0, 0.0, 13.78], [-3.01, -1.74, 13.78], [-0.0, 1.74, 15.37], [-3.01, -1.73, 16.93], [-4.5, -0.86, 17.59], [-3.01, 3.44, 19.14], [-1.5, 2.6, 6.83], [-1.5, 4.34, 6.81], [-4.51, 0.87, 8.39], [-1.5, 4.34, 9.98], [-4.51, 0.86, 10.63], [-1.5, 4.34, 12.19], [-1.5, 2.6, 13.78], [-4.51, 0.87, 13.78], [-1.51, -0.87, 15.37], [-0.0, 3.47, 16.94], [-1.52, -0.86, 17.59], [-0.02, 3.49, 19.16], [-0.05, -0.02, 34.15], [-0.02, 3.62, 33.06], [-3.19, 3.36, 33.06], [-1.4, 0.76, 32.94], [-3.0, 1.69, 31.99], [-1.53, 4.3, 31.98], [-0.02, 1.72, 31.98], [-1.52, 2.7, 30.86], [-3.13, -0.1, 30.85], [-4.38, 2.49, 30.75], [-4.5, 0.82, 29.62], [-3.0, 3.43, 29.62], [-1.5, 4.13, 28.44], [-4.37, -0.82, 28.42], [-3.13, 1.77, 28.33], [-1.53, 2.53, 27.27], [-0.01, 5.17, 27.27], [-2.99, -0.01, 27.27], [-1.39, 0.76, 26.21], [-3.01, -1.61, 26.13], [-0.15, 3.34, 26.11], [-1.51, 4.3, 24.93], [-0.02, 1.69, 24.93], [-0.14, 0.04, 23.69], [-3.01, -0.21, 23.74], [-1.37, 2.64, 23.68], [-1.52, 0.85, 22.6], [-4.5, 0.85, 22.59], [-3.01, 3.41, 22.59], [-3.01, 1.65, 21.57], [-4.46, -0.87, 21.45], [-1.56, -0.86, 21.45], [-3.01, -0.0, 20.33]], "relaxed_positions_A": [[-3.0, -0.0, 6.83], [-3.0, 1.73, 6.81], [-1.5, 0.87, 8.39], [-3.01, 1.73, 9.98], [-1.5, 0.86, 10.63], [-3.01, 1.74, 12.19], [-3.01, 0.0, 13.78], [-1.5, 0.87, 13.78], [-3.0, 1.73, 15.38], [-1.5, 0.87, 16.97], [-3.01, 1.73, 17.6], [-1.49, 0.88, 19.17], [-4.51, 2.6, 6.83], [-4.51, -0.87, 6.81], [-3.0, 3.47, 8.39], [-4.51, -0.87, 9.98], [-3.01, 3.47, 10.63], [-4.51, -0.87, 12.19], [0.0, 0.0, 13.78], [-3.01, -1.74, 13.78], [0.0, 1.74, 15.38], [-3.01, -1.74, 16.97], [-4.5, -0.86, 17.61], [-3.0, 3.44, 19.15], [-1.5, 2.6, 6.83], [-1.5, 4.34, 6.81], [-4.51, 0.87, 8.39], [-1.5, 4.34, 9.98], [-4.51, 0.86, 10.63], [-1.5, 4.34, 12.19], [-1.5, 2.6, 13.78], [-4.51, 0.87, 13.78], [-1.51, -0.86, 15.38], [-0.01, 3.47, 16.97], [-1.51, -0.86, 17.61], [-0.02, 3.48, 19.16], [-0.05, -0.02, 34.17], [-0.02, 3.62, 33.08], [-3.18, 3.36, 33.08], [-1.4, 0.76, 32.96], [-2.99, 1.69, 32.02], [-1.53, 4.3, 32.0], [-0.02, 1.72, 32.01], [-1.52, 2.7, 30.88], [-3.13, -0.1, 30.88], [-4.38, 2.49, 30.78], [-4.5, 0.82, 29.65], [-3.0, 3.43, 29.64], [-1.49, 4.13, 28.46], [-4.37, -0.82, 28.45], [-3.13, 1.77, 28.36], [-1.53, 2.54, 27.3], [-0.0, 5.17, 27.3], [-2.99, -0.01, 27.3], [-1.38, 0.76, 26.24], [-3.01, -1.61, 26.15], [-0.15, 3.34, 26.13], [-1.51, 4.3, 24.95], [-0.01, 1.7, 24.95], [-0.14, 0.05, 23.71], [-3.01, -0.2, 23.75], [-1.37, 2.65, 23.7], [-1.52, 0.85, 22.61], [-4.5, 0.85, 22.6], [-3.01, 3.42, 22.59], [-3.01, 1.64, 21.59], [-4.46, -0.86, 21.46], [-1.56, -0.86, 21.47], [-3.01, -0.0, 20.32]], "largest_force_eV_per_A": 0.028}, "run_times": ["structure search with the learned potential PET-MAD and D3 (69 atoms): 146 s on 16 vCPUs (AMD EPYC).", "r²SCAN+rVV10 relaxation of a slab in our DFT code, 3 runs (33 to 69 atoms): 64 to 190 s each on 16 vCPUs (Intel Xeon).", "r²SCAN+rVV10 single point of a slab in our DFT code, 3 runs (33 to 69 atoms): 52 to 162 s each on 16 vCPUs (Intel Xeon)."]}